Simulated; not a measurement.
{"formula": "Ca2AcSbO6", "space_group": "Pc", "property": "electric field gradients and quadrupole couplings", "method": {"name": "r²SCAN", "program": "dft", "known_error": "In our tests on 74 crystals, 83 quadrupole couplings of various elements lay typically 10% from the measured ones, and within 25% four times in five, though small ones can be far off."}, "notes": ["The gradients are for atoms at rest. Vzz is the tensor's principal value of largest size. A coupling is the size of eQVzz/h, for the isotope's tabulated quadrupole moment Q (Stone, IAEA, INDC(NDS)-0833, 2021). A site's number counts its element's sites in the structure's order.", "Spin–orbit coupling is left out, which can move the gradients at and beside Sb. In our tests it moved some heavy elements' by next to nothing, and Bi's in Bi₂Se₃ by over half.", "We haven't compared a gradient at Ac with measurement, so the known error doesn't cover it.", "The remaining notes are on the crystal's structure and ground state.", "The gap in r²SCAN is typically 20 to 30% too narrow, by our tests."], "caution": "Some of these results are doubtful; see the notes after them.", "values": {"sites": {"Ca1": {"Vzz_1e21_V_per_m2": -2.32, "asymmetry": 0.65, "isotope": "43Ca", "quadrupole_coupling_size_MHz": 2.29, "highest_NQR_line_MHz": 0.47}, "Ca2": {"Vzz_1e21_V_per_m2": 0.82, "asymmetry": 0.94, "isotope": "43Ca", "quadrupole_coupling_size_MHz": 0.81, "highest_NQR_line_MHz": 0.157}, "Ac": {"Vzz_1e21_V_per_m2": -27.7, "asymmetry": 0.08}, "Sb": {"Vzz_1e21_V_per_m2": -1.77, "asymmetry": 0.77, "Vzz_axis": "at 22° to its shortest bond (to O)", "isotope": "121Sb", "quadrupole_coupling_size_MHz": 23.2, "highest_NQR_line_MHz": 6.39}, "O1": {"Vzz_1e21_V_per_m2": 7.08, "asymmetry": 0.11, "isotope": "17O", "quadrupole_coupling_size_MHz": 4.38, "highest_NQR_line_MHz": 1.31}, "O2": {"Vzz_1e21_V_per_m2": 7.17, "asymmetry": 0.11, "isotope": "17O", "quadrupole_coupling_size_MHz": 4.44, "highest_NQR_line_MHz": 1.33}, "O3": {"Vzz_1e21_V_per_m2": 6.68, "asymmetry": 0.28, "isotope": "17O", "quadrupole_coupling_size_MHz": 4.14, "highest_NQR_line_MHz": 1.22}, "O4": {"Vzz_1e21_V_per_m2": 6.98, "asymmetry": 0.38, "isotope": "17O", "quadrupole_coupling_size_MHz": 4.32, "highest_NQR_line_MHz": 1.26}, "O5": {"Vzz_1e21_V_per_m2": 6.79, "asymmetry": 0.32, "isotope": "17O", "quadrupole_coupling_size_MHz": 4.2, "highest_NQR_line_MHz": 1.24}, "O6": {"Vzz_1e21_V_per_m2": 6.82, "asymmetry": 0.39, "isotope": "17O", "quadrupole_coupling_size_MHz": 4.22, "highest_NQR_line_MHz": 1.23}}}, "structure": {"cell": {"a": 5.749, "b": 5.918, "c": 10.029, "beta": 124.78}, "sites": [["Ca", "2a", 0, 0.1963, 0], ["Ca", "2a", 0.2639, 0.2498, 0.7478], ["Ac", "2a", 0.5227, 0.2909, 0.4958], ["Sb", "2a", 0.761, 0.2488, 0.2447], ["O", "2a", 0.0824, 0.2034, 0.4763], ["O", "2a", 0.4211, 0.2842, 0.0164], ["O", "2a", 0.5338, 0.0556, 0.2914], ["O", "2a", 0.6467, 0.4697, 0.8059], ["O", "2a", 0.8946, 0.02, 0.6866], ["O", "2a", 0.9915, 0.4332, 0.1939]], "relaxed_in": "r²SCAN", "starting_structure": "a guess, made by putting other elements into another crystal's structure, and relaxing or resizing it with learned potentials"}, "ground_state": {"method": "r²SCAN", "program": "dft", "energy_above_hull_meV_per_atom": 0, "magnetic_order": "none"}, "notes_on_the_results": {"notes": ["By Löwdin's projections, Sb's p orbital along the axis of Vzz holds 0.60 electrons, and the two across it 0.60 each on average. These counts move charge from anions to cations, so they compare only between sites with like neighbours, and to about 0.03 electron. In our tests an imbalance of under 0.2 electron followed the gradient poorly.", "Where the asymmetry is near 1, Vzz's sign and axis say little."]}, "run_times": {"this_property": ["r²SCAN single point with electric field gradients (20 atoms, 150 k-points): 29 s on 16 vCPUs (Intel Xeon).", "r²SCAN single point (20 atoms, 150 k-points): 37 s on 16 vCPUs (Intel Xeon).", "Together these used 18 vCPU-minutes."]}}